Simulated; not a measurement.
{"formula": "CsZn2TlSb2", "space_group": "P-3m1", "property": "band gap", "method": {"name": "HSE06, without phonons or spin–orbit coupling, but for the values that name the coupling", "program": "dft", "known_error": "In our tests on 27 semiconductors to which it gave under 1 eV, HSE06 missed the measured gap by 0.2 eV on average."}, "notes": ["HSE06's band edges were sought on its k-mesh, at points where the ground state's bands lie at or near their edges, and where its own levels pointed to a narrower gap. So a place that symmetry doesn't fix is usually taken from those bands, and is only rough.", "The change that spin–orbit coupling makes to the gap is from HSE06 made self-consistent with it.", "In our tests on 16 gaps under 4 eV, HSE06 with the coupling was 0.2 eV narrower than measured on average, and it can be 1 eV narrower in an ionic crystal.", "Coordinates of k are in the reciprocal axes of the conventional cell."], "values": {"band_gap_eV": 0.69, "gap_type": "indirect", "valence_top_at": "near k = (0.03, 0.01, 0.5)", "conduction_bottom_at": "L", "least_direct_gap_eV": 1.04, "least_direct_gap_at": "A", "band_gap_with_spin_orbit_eV": 0.54, "least_direct_gap_with_spin_orbit_eV": 0.91}, "structure": {"cell": {"a": 4.517, "c": 10.877}, "sites": [["Cs", "1a", 0, 0, 0], ["Zn", "2d", "1/3", "2/3", 0.285], ["Tl", "1b", 0, 0, 0.5], ["Sb", "2d", "1/3", "2/3", 0.7272]], "relaxed_in": "r²SCAN+rVV10", "starting_structure": "a calculated one from the Alexandria database"}, "ground_state": {"method": "r²SCAN+rVV10", "program": "dft", "energy_above_hull_meV_per_atom": 23, "band_gap_eV": 0.52, "band_gap_with_spin_orbit_eV": 0.38, "magnetic_order": "none"}, "run_times": {"this_property": ["HSE06 single point with band energies, 2 runs (6 atoms): 11 s (36 k-points, bands at 3 k-points) and 17 s (72 k-points, bands at 2 k-points) on 16 vCPUs (Intel Xeon).", "HSE06+SOC single point with band energies (6 atoms, 36 k-points, bands at 3 k-points): 82 s on 16 vCPUs (Intel Xeon).", "Together these used 29 vCPU-minutes."]}}